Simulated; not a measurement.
{"formula": "SnGeO4", "space_group": "Cmmm", "property": "point defect", "of": {"defect": "O vacancy", "site": ["O", "4i", 0, 0.3166, 0]}, "method": {"name": "r²SCAN supercell at one k-point, searched from several starting structures in PBEsol, corrected for its size, and set against HSE06's band edges", "program": "VASP 6.6.1, with our DFT code for the band edges and the permittivity, and pydefect 0.10.1 for the correction", "known_error": "Seven anion vacancies' levels were 0.6 eV from measured ones on average; formation energies were 0.5 eV off for Schottky and Frenkel pairs, nearly all in halides, and a like calculation of neutral oxygen vacancies was 0.8 eV off."}, "notes": ["The remaining notes are on the crystal's structure and ground state.", "The gap of an oxide of Zn, Cd, In or tetravalent Sn in r²SCAN is often half the real one."], "caution": "Some of these results are doubtful; see the notes after them.", "structure": {"cell": {"a": 6.428, "b": 6.545, "c": 3.043}, "sites": [["Sn", "2a", 0, 0, 0], ["Ge", "2c", 0.5, 0, 0.5], ["O", "4h", 0.2084, 0, 0.5], ["O", "4i", 0, 0.3166, 0]], "relaxed_in": "r²SCAN", "starting_structure": "a calculated one from the Open Quantum Materials Database"}, "values": {"host_band_gap_eV": 2.97, "stable_charges": null, "transition_levels": [{"charges": "+2/+1", "above_valence_band_eV": null, "below_conduction_band_eV": null}, {"charges": "+1/0", "above_valence_band_eV": null, "below_conduction_band_eV": null}], "formation_energy_with_fermi_level_at_valence_band_top_eV": {"+2": -3.5, "+1": null, "0": 1.81}, "formation_energy_with_fermi_level_in_mid_gap_eV": -0.53, "growth_for_these_energies": {"favours_the_defect": "most", "chemical_potentials_from_elements_at_0_K_eV": {"O": -2.73}, "in_equilibrium_with": ["the phases into which the crystal would decompose, in its place", "elemental Ge", "solid SnO₂ from the Materials Project"]}, "opposite_growth": {"chemical_potentials_from_elements_at_0_K_eV": {"O": -1.1}, "in_equilibrium_with": ["the phases into which the crystal would decompose, in its place", "O₂ gas at 1000 K and 1 bar"], "adds_to_formation_energy_eV": 1.63}, "unpaired_electrons": {"+2": 0, "+1": 1, "0": 0}}, "ground_state": {"method": "r²SCAN", "program": "our DFT code", "energy_above_hull_meV_per_atom": 51, "magnetic_order": "none"}, "notes_on_the_results": {"notes": ["Charges from +2 to 0 were calculated, in a supercell of 78 atoms whose images lie 9.7 Å apart. There, at one mean-value k-point, away from Γ, VASP relaxed eight defect structures with PBEsol, and then, with r²SCAN, the best at each charge that the defect held. A relaxation stops, often at its first step in the second functional, once it is predicted to gain under 4 meV more in the first or 8 meV in the second, and that gain is counted. One that runs out of steps may have up to 50 meV left. The size correction (after Kumagai and Oba) uses a static permittivity of 11.7 to 13.8 by axis. Of two sites it is on the one that is lowest at a charge of +2, by 0.95 eV in PBEsol. Its other charges were started only there, and on another site its levels may differ.", "Aligned by the mean electrostatic potential, HSE06's valence-band top lies 0.91 eV below r²SCAN's, and its conduction-band bottom 0.23 eV above r²SCAN's, whose gap is 1.82 eV with the supercell's settings. These values leave out spin–orbit coupling, which hardly changes the ground state's gap. Unless it is said below, a deep level stays put while those edges move, so its depth changes by that edge's shift.", "The charges' crossing (+2/0) lies 2.66 eV above the valence-band top.", "At a charge of +2, its 2 nearest Ge (at first 1.94 Å away) move about 0.3 Å outwards, and its nearest Sn (at first 2.07 Å away) moves about 0.25 Å outwards. At a charge of 0, its 2 nearest Ge (at first 1.94 Å away) move about 0.15 Å outwards, and its nearest Sn (at first 2.07 Å away) moves about 0.7 Å inwards. At a charge of +1 the defect has the localised electron. 28% of its orbital is on one Ge, with 32% in all on four O nearby. The Ge's 5 bonds to O, of 1.80 to 1.92 Å, lengthen by between 0.03 and 0.13 Å. The Ge moves 0.24 Å relative to those neighbours.", "These energies put the crystal 51 meV per atom above its competing phases of other formulas, so it is taken as level with them, which narrows the chemical potentials' range or fixes them.", "The following capture's numbers are only for information, and aren't settled, since the energy of one of its two charges isn't. At a charge of +1 the defect can capture a hole from the valence-band top, which frees 2.60 eV. The atoms then move, by 2.9 amu^½ Å in mass-weighted distance, and give 1.25 eV to phonons, so the emission peaks at 1.35 eV. Of that relaxation, 0.30 eV is the correction for the cell's size, mostly for the ions' polarisation beyond it. The motion and its forces are only those within the cell. By the forces that set off that motion, the phonons' mean energy is 58 meV, and so the Huang–Rhys factor is 22. That makes the band 0.63 eV wide at half its height in the cold, and 0.70 eV at 300 K. The two states' parabolas cross 0.37 eV up, which is the classical barrier to capture without light. Any error in HSE06's gap passes into these energies.", "No run was made at a negative charge, since the search stops where PBEsol shows no level of the defect's own for more electrons, so such a state isn't ruled out.", "At a charge of +1 the electron is loosely trapped. In our tests such ones came out up to 1.1 eV deeper than in HSE06, so that charge's energy and levels aren't settled.", "These numbers aren't settled, and are only for information. The charges that came out stable are +2, +1 and 0. With the Fermi level at the valence-band top, the formation energy came out at −0.90 eV at a charge of +1. A localised carrier's energy is from an orbital of the distorted cell without it, and moves with its band edge from r²SCAN to HSE06. Counted from the valence-band top, the runs put the level (+2/+1) at 2.60 eV and the level (+1/0) at 2.71 eV.", "O₂ is taken as no richer than at 1000 K and 1 bar, and all else is at 0 K. With the Fermi level less than 1.75 eV above the valence-band top its energy is below zero, so it would form until it had pushed the Fermi level back. No growth is in equilibrium with so unstable a crystal. Its own atoms' chemical potentials are on average 0.05 eV higher than those that are used, and one element's may be several times that, which would shift the formation energies, but not the levels.", "HSE06 often makes so wide a gap too narrow, by a few tenths of an eV or, in the widest, by over 2 eV, so levels may lie further from one edge or both than is given, and one just inside the true gap may be missed. The edges' error also passes into the formation energies of charged states, and of those with a shallow or localised carrier."]}, "run_times": {"this_property": ["Our DFT code, r²SCAN single point (6 atoms, 128 k-points): 4 s on 4 vCPUs (Intel Xeon 6975P-C).", "Our DFT code, HSE06 single point (6 atoms, 128 k-points): 8 s on 16 vCPUs (Intel Xeon).", "Our DFT code, r²SCAN single point with band energies (6 atoms, 432 k-points, bands at 4 k-points): 6 s on 4 vCPUs (Intel Xeon 6975P-C).", "Our DFT code, r²SCAN DFPT Γ-point phonons, permittivity and Born charges with their ground state (6 atoms, 216 k-points, further k-points of its own for the field's response): 48 s on 4 vCPUs (Intel Xeon 6975P-C).", "pydefect, finite-size charge corrections, 13 runs: 2 to 4 s each on 4 vCPUs, summing to 35 s.", "Its runs, timed or not, include those on the perfect crystal, and any on an element, but not those behind its hull of competing phases."]}}